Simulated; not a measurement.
{"formula": "CsSmZnTe3", "space_group": "Cmcm", "property": "orbital make-up of the electronic states", "method": {"name": "r²SCAN+rVV10, with Löwdin's projections of the states", "program": "our DFT code", "known_error": "In our tests on 61 crystals, our DFT code and VASP agreed within 0.05 eV on a centre and 1 point on a share nine times in ten, but another choice of orbitals often changes a share by 10 to 60% of itself, and typically moves a centre by 0.1 eV, or by 0.3 for an early metal's d and 0.7 for a metal's p."}, "notes": ["Our DFT code projects the states on free atoms' orbitals, made orthogonal by Löwdin's method, and our own script averages over energy, so counts and shares are approximate.", "A shell's centre is the mean energy of the middle 80% of its filled states, over all its element's atoms, and its marks are the means around their 10% and 90% points. Its count includes its share of the bonds, so a formally empty shell has one too.", "In our tests against measurement (in arXiv:1505.05245 and arXiv:2007.11150), r²SCAN put the d states of Zn and Cd 1.6 to 3.2 eV too high.", "Energies are from the valence-band top, and states are counted down to −17 eV. A shell may have gaps between its marks, so its centre is a mean and needn't be a level. Weight in a distant band can pull a mark far out, and the centre too.", "The shares of the highest filled and the lowest empty state are means over any states that are degenerate with them. Those within 0.3 eV can differ, since a flatter band nearby can outweigh that state.", "The rest of the states lies in shells that aren't named, such as most elements' outer s, or in no orbital, as between the atoms. Most metals' empty p shells aren't projected on, so their neighbours' counts and shares take in part of that weight.", "The empty d shell of Cs isn't projected on, so the other atoms' shares take in part of that weight.", "The d shell of Sm is wide enough to take in part of the neighbours' states, so its weight in the filled states can be too high.", "These states are calculated without spin–orbit coupling, which would split Cs 5p and Te 5p.", "The remaining notes are on the crystal's structure and ground state.", "Sm is calculated as trivalent, with its 4f electrons held in the core, so their moment and levels are left out. Its PAW file is pslibrary's, regenerated with an added f projector that was set by agreement with VASP.", "Sm's empty 4f level may really lie below the conduction band, and narrow the gap.", "The gap in r²SCAN+rVV10 is typically 20 to 30% too narrow, by our tests.", "With spin–orbit coupling a gap in r²SCAN+rVV10 is usually too narrow, so it needn't be nearer the real one than the gap without.", "The ground state's values with spin–orbit coupling are our DFT code's without it, plus the changes that VASP finds in r²SCAN, since our DFT code can't add it with our PAW files that hold 4f electrons in the core."], "caution": "The crystal's structure or ground state is in some doubt; see the notes after the results.", "structure": {"cell": {"a": 4.433, "b": 16.716, "c": 11.788}, "sites": [["Cs", "4c", 0, 0.2567, 0.25], ["Sm", "4a", 0, 0, 0], ["Zn", "4c", 0, 0.5404, 0.25], ["Te", "4c", 0, 0.9417, 0.25], ["Te", "8f", 0, 0.3749, 0.5609]], "relaxed_in": "r²SCAN+rVV10", "starting_structure": "a measured one from the Crystallography Open Database"}, "values": {"filled_shells": {"Cs 5p": {"electrons_per_atom": 6.0, "centre_eV": -8.49, "lower_mark_eV": -8.7, "upper_mark_eV": -8.4}, "Sm 5d": {"electrons_per_atom": 2.0, "centre_eV": null, "lower_mark_eV": null, "upper_mark_eV": -1.2}, "Zn 3d": {"electrons_per_atom": 10.0, "centre_eV": -6.91, "lower_mark_eV": -7.0, "upper_mark_eV": -6.8}, "Te 5s": {"electrons_per_atom": 1.8, "centre_eV": -10.52, "lower_mark_eV": -11.1, "upper_mark_eV": -8.4}, "Te 5p": {"electrons_per_atom": 4.8, "centre_eV": -1.83, "lower_mark_eV": -3.6, "upper_mark_eV": -0.7}}, "shares_within_0.3_eV_of_the_valence_band_top_percent": {"Te 5p": 95, "Sm 5d": 2, "Zn 3d": 1, "the rest": 2}, "shares_within_0.3_eV_of_the_conduction_band_bottom_percent": {"Sm 5d": 67, "Te 5p": 11, "Te 5s": 1, "the rest": 21}, "shares_of_the_highest_filled_state_percent": {"Te 5p": 98, "Zn 3d": 1, "the rest": 1}, "shares_of_the_lowest_empty_state_percent": {"Sm 5d": 71, "Te 5p": 7, "the rest": 22}}, "ground_state": {"method": "r²SCAN+rVV10", "program": "our DFT code", "energy_above_hull_meV_per_atom": 0, "magnetic_order_without_4f_moments": "none"}, "notes_on_the_results": {"notes": ["Part of Sm 5d lies far down, among the s bands, which pull its lower mark down to −9.0 eV, and can pull its centre too, which comes out at −2.65 eV, so neither is given as a value.", "The highest energy at which Cs 5p holds most of the states is −8.30 eV, and the next band begins 1.25 eV above that.", "The remaining notes are on the crystal's structure and ground state.", "The ground state's band edges weren't searched for again with spin–orbit coupling, so its gap with that may be too wide."]}, "run_times": {"this_property": ["Our DFT code, r²SCAN+rVV10 single point with density of states (12 atoms, 108 k-points, 845-point k-mesh for the density of states): 59 s on 16 vCPUs (AMD EPYC)."]}}